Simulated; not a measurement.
{"formula": "SrCo2(PO4)2", "space_group": "P-1", "property": "magnetic ground state among collinear orders", "method": {"name": "r²SCAN+U (U = 2.3 eV on Co)", "program": "dft", "known_error": "On oxides and halides with a U in our tests, it told rightly whether a magnet has a net moment or is an antiferromagnet in 158 of 184, missed measured ordered moments by 0.3 μB on average, and gave an order to 10 of 11 that really have none. Its competing phases and elements may have used one too. Put on one zero, their energies agreed within 0.13 meV per atom in nine of ten, but about one magnetic run in fifty ended in another state."}, "notes": ["The moments are spins alone, and a site's is that within a sphere whose radius is about 0.4 of its atom's shortest bond.", "A label such as Co1 counts that element's sites, in the structure's order.", "In our tests on oxides, the gap in r²SCAN with a U missed measured ones by 0.5 eV on average, and was about as often too wide as too narrow."], "caution": "Some of these results are doubtful; see the notes after them.", "structure": {"cell": {"a": 5.02, "b": 8.661, "c": 9.294, "alpha": 114.27, "beta": 102.92, "gamma": 92.97}, "sites": [["Sr", "2i", 0.225, 0.2336, 0.0531], ["Co", "2i", 0.1592, 0.4174, 0.706], ["Co", "2i", 0.3845, 0.1082, 0.4145], ["P", "2i", 0.106, 0.7805, 0.6894], ["P", "2i", 0.3066, 0.7081, 0.187], ["O", "2i", 0.0088, 0.3347, 0.8414], ["O", "2i", 0.0092, 0.6196, 0.7066], ["O", "2i", 0.0267, 0.9355, 0.8186], ["O", "2i", 0.0695, 0.2313, 0.4783], ["O", "2i", 0.3553, 0.7538, 0.0535], ["O", "2i", 0.4165, 0.7958, 0.6992], ["O", "2i", 0.423, 0.8662, 0.3588], ["O", "2i", 0.4406, 0.5568, 0.2007]], "relaxed_in": "r²SCAN+U (U = 2.3 eV on Co)", "starting_structure": "a calculated one from the Materials Project"}, "values": {"magnetic_order": "ferrimagnetic", "kind_of_order_is_decided_in_this_method": true, "net_moment_μB_per_formula_unit": 0.0, "site_moments_μB": {"Co1": 2.51, "Co2": -2.55, "O1": 0.04, "O6": -0.03, "O7": -0.07}, "list_of_orders": [{"order": "spins opposed in none of the Co2–Co2 pairs at 3.04 Å, all of the Co1–Co2 pairs at 3.39 Å, none at 4.23 Å, all of the Co1–Co1 pairs at 4.61 Å and none at 5.32 Å", "energy_meV_per_magnetic_atom": -2.3}, {"order": "spins opposed in none of the Co2–Co2 pairs at 3.04 Å, all of the Co1–Co2 pairs at 3.39 Å, none at 4.23 Å, all of the Co1–Co1 pairs at 4.61 Å and all at 5.32 Å", "energy_meV_per_magnetic_atom": -2.3}, {"order": "spins opposed in none of the Co2–Co2 pairs at 3.04 Å, all of the Co1–Co2 pairs at 3.39 Å, none at 4.23 Å, none of the Co1–Co1 pairs at 4.61 Å and none at 5.32 Å", "energy_meV_per_magnetic_atom": -1.8}, {"order": "the ground state's order (spins opposed in none of the Co2–Co2 pairs at 3.04 Å, all of the Co1–Co2 pairs at 3.39 Å, all at 4.23 Å, none of the Co1–Co1 pairs at 4.61 Å and none at 5.32 Å)", "energy_meV_per_magnetic_atom": -1.8}, {"order": "spins opposed in all of the Co2–Co2 pairs at 3.04 Å, all of the Co1–Co2 pairs at 3.39 Å, none at 4.23 Å, all of the Co1–Co1 pairs at 4.61 Å and none at 5.32 Å", "energy_meV_per_magnetic_atom": -0.2}, {"order": "parallel spins", "energy_meV_per_magnetic_atom": 0}]}, "ground_state": {"method": "r²SCAN+U", "program": "dft", "energy_above_hull_meV_per_atom": 0}, "notes_on_the_results": {"notes": ["By their coarse meshes of k-points, the list's energies can be several meV off.", "Its opposed Co moments are equal, as in an antiferromagnet, and it counts as ferrimagnetic only because no symmetry relates their sites. Spins are parallel out to 3.04 Å, and opposed in all of the Co1–Co2 pairs at 3.39 Å and in all at 4.23 Å.", "No state is clearly lower than this one, of those found from 35 collinear starts. The list's distances and energies, per Co, are from rougher runs with fewer k-points, on the structure relaxed from parallel spins. With the full k-points, and relaxed only where that promised a gain, this state lies 1.8 meV per Co below parallel spins. Relaxing this order promised next to no gain, so its structure is the one to which the parallel start relaxed. The list leaves out further states, from −1.8 up.", "The electrons with a U may settle in several states, and this is the lowest that a search found in this cell."]}}